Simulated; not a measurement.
{"formula": "Y6RhZn", "space_group": "I4/mmm", "property": "magnetic ground state among collinear orders", "method": {"name": "r²SCAN", "program": "dft", "known_error": "On metals with no moment on V to Ni or in an f shell in our tests, it told rightly whether a magnet has a net moment or is an antiferromagnet in 4 of 7, gave moments to 7 of 18 that have no magnetic order, and made weak magnets' moments several times too large. Its competing phases and elements may have used any of our builds. Put on one zero, their energies agreed within 0.13 meV per atom in nine of ten, but about one magnetic run in fifty ended in another state."}, "notes": ["The moments are spins alone, and a site's is that within a sphere whose radius is about 0.4 of its atom's shortest bond.", "A label such as Y1 counts that element's sites, in the structure's order.", "r²SCAN can give a metal moments that are too large, or that the real one lacks, and can choose the wrong order."], "caution": "Some of these results are doubtful; see the notes after them.", "values": {"magnetic_order": "antiferromagnetic", "kind_of_order_is_decided_in_this_method": true, "net_moment_μB_per_formula_unit": 0.0, "site_moments_μB": {"Y1": [0.48, -0.48], "Y2": [0.07, -0.07]}, "list_of_orders": [{"order": "the ground state's order (spins opposed in half of the Y1–Y1 pairs at 3.54 Å, half at 5.01 Å and none at 8.70 Å)", "energy_meV_per_magnetic_atom": -7.1}, {"order": "spins opposed in half of the Y1–Y1 pairs at 3.54 Å, half at 5.01 Å and all at 8.70 Å", "energy_meV_per_magnetic_atom": -3.9}, {"order": "parallel spins", "energy_meV_per_magnetic_atom": 0}, {"order": "spins opposed in none of the Y1–Y1 pairs at 3.54 Å, none at 5.01 Å and all at 8.70 Å", "energy_meV_per_magnetic_atom": 4.7}]}, "structure": {"cell": {"a": 4.994, "c": 17.671}, "sites": [["Y", "4e", 0, 0, 0.2524], ["Y", "8g", 0, 0.5, 0.0951], ["Rh", "2a", 0, 0, 0], ["Zn", "2b", 0, 0, 0.5]], "relaxed_in": "r²SCAN", "starting_structure": "a calculated one from the Alexandria database"}, "ground_state": {"method": "r²SCAN", "program": "dft", "energy_above_hull_meV_per_atom": 88}, "notes_on_the_results": {"notes": ["By their coarse meshes of k-points, the list's energies can be several meV off.", "Spins are opposed in half of the Y1–Y1 pairs at 3.53 Å and in half at 4.99 Å. The spins form (101) layers 2.4 Å apart, two up and two down.", "This is the lowest state found from nine collinear starts. The list's distances and energies, per magnetic atom, are from rougher runs with fewer k-points, on the structure relaxed from parallel spins. With the two compared states relaxed and with the full k-points, this state lies 16.1 meV per magnetic atom below parallel spins. The list leaves out further states, from +10.1 up. The atoms that count as magnetic here are 1/3 of the Y.", "In its magnetic order, a distortion strains the crystal by up to 0.5% and shifts atoms by up to 0.04 Å, which is averaged out in the structure that is given."]}}